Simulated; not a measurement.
{"formula": "KB3SeO7", "space_group": "P2_1/c", "property": "orbital make-up of the electronic states", "method": {"name": "r²SCAN, with Löwdin's projections of the states", "program": "our DFT code", "known_error": "In our tests on 61 crystals, our DFT code and VASP agreed within 0.05 eV on a centre and 1 point on a share nine times in ten, but another choice of orbitals often changes a share by 10 to 60% of itself, and typically moves a centre by 0.1 eV, or by 0.3 for an early metal's d and 0.7 for a metal's p."}, "notes": ["Our DFT code projects the states on free atoms' orbitals, made orthogonal by Löwdin's method, and our own script averages over energy, so counts and shares are approximate.", "A shell's centre is the mean energy of the middle 80% of its filled states, over all its element's atoms, and its marks are the means around their 10% and 90% points. Its count includes its share of the bonds, so a formally empty shell has one too.", "What a shell has below the lowest energy that is counted, as in the 2s bands of N, O and F, is left out, so its count can be short.", "Energies are from the valence-band top, and states are counted down to −12 eV, or −17 for K 3p. A shell may have gaps between its marks, so its centre is a mean and needn't be a level. Weight in a distant band can pull a mark far out, and the centre too.", "The shares of the highest filled and the lowest empty state are means over any states that are degenerate with them. Those within 0.3 eV can differ, since a flatter band nearby can outweigh that state.", "The rest of the states lies in shells that aren't named, such as most elements' outer s, or in no orbital, as between the atoms. Most metals' empty p shells aren't projected on, so their neighbours' counts and shares take in part of that weight.", "These states are calculated without spin–orbit coupling, which would split Se 4p.", "The remaining notes are on the crystal's structure and ground state.", "The gap in r²SCAN is typically 20 to 30% too narrow, by our tests."], "values": {"filled_shells": {"K 3p": {"electrons_per_atom": 6.0, "centre_eV": -10.71, "lower_mark_eV": -10.9, "upper_mark_eV": -10.5}, "B 2p": {"electrons_per_atom": 1.1, "centre_eV": -5.45, "lower_mark_eV": -8.1, "upper_mark_eV": -2.6}, "Se 4p": {"electrons_per_atom": 2.2, "centre_eV": -4.55, "lower_mark_eV": -7.4, "upper_mark_eV": -1.1}, "O 2p": {"electrons_per_atom": 4.9, "centre_eV": -3.12, "lower_mark_eV": -7.6, "upper_mark_eV": -0.7}}, "shares_within_0.3_eV_of_the_valence_band_top_percent": {"O 2p": 81, "Se 4p": 8, "the rest": 11}, "shares_within_0.3_eV_of_the_conduction_band_bottom_percent": {"Se 4p": 53, "O 2p": 29, "B 2p": 1, "the rest": 17}, "shares_of_the_highest_filled_state_percent": {"O 2p": 77, "Se 4p": 10, "the rest": 12}, "shares_of_the_lowest_empty_state_percent": {"Se 4p": 51, "O 2p": 30, "B 2p": 1, "the rest": 18}}, "structure": {"cell": {"a": 4.6, "b": 17.814, "c": 8.664, "beta": 96.47}, "sites": [["K", "4e", 0.1643, 0.1045, 0.423], ["B", "4e", 0.0291, 0.6886, 0.5176], ["B", "4e", 0.028, 0.7374, 0.7747], ["B", "4e", 0.2004, 0.6084, 0.7416], ["Se", "4e", 0.31, 0.0196, 0.8082], ["O", "4e", 0.0149, 0.1995, 0.1402], ["O", "4e", 0.0372, 0.246, 0.8847], ["O", "4e", 0.0378, 0.5408, 0.787], ["O", "4e", 0.1305, 0.622, 0.575], ["O", "4e", 0.1352, 0.6725, 0.8371], ["O", "4e", 0.3771, 0.5556, 0.2112], ["O", "4e", 0.4853, 0.0929, 0.7168]], "relaxed_in": "r²SCAN", "starting_structure": "a calculated one from the Materials Project"}, "ground_state": {"method": "r²SCAN", "program": "our DFT code", "energy_above_hull_meV_per_atom": 0, "magnetic_order": "none"}, "notes_on_the_results": {"notes": ["The highest energy at which K 3p holds most of the states is −10.44 eV, with no empty range between that and the next filled states."]}, "run_times": {"this_property": ["Our DFT code, r²SCAN single point with density of states (48 atoms, 54 k-points, 336-point k-mesh for the density of states): 2.9 min on 16 vCPUs (AMD EPYC)."]}}